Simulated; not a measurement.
{"material": "amorphous Zr₀.₆Si₀.₄O₂ on monolayer WSe₂", "family": "amorphous insulators on monolayer channels", "design": {"channel": "WSe2", "host": "Zr", "guest": "Si", "share": 0.4, "nitrogen": 0}, "what": "one periodic stack of amorphous Zr₀.₆Si₀.₄O₂ and monolayer WSe₂, with two interfaces", "formula": "W12Zr25H8O88Se24Si17", "method": "A stack is periodic, with one perfect trigonal prismatic sheet of 12 formula units between the two faces of a film of the insulator. The film was melted and quenched alone by the learned potential PET-MAD, with every mass set to 25 u, and four hydrogens on each face, which extra anions balance (two H₂O in an oxide). Restraints kept it within 21 Å, the anions apart, and each hydrogen on an anion near its face. That potential, with D3's dispersion, laid the sheet on the film and set the stack's height. Then r²SCAN+rVV10 relaxed its atoms for up to about eight steps at Γ, and r²SCAN at one other k-point lined up the sheet and the film's middle by the potentials at their atoms. The insulator's edges are medians over 6 cells of the glass alone, which PET-MAD quenched and r²SCAN relaxed. They are from PBE0 with 1/ε∞ of exact exchange, in one snapshot of PET-MAD's zero-point and 300 K vibrations. The sheet is cut from the 2H crystal, as r²SCAN+rVV10 relaxes that. Its edges are the free sheet's in HSE06, each moved as spin–orbit coupling moves r²SCAN's. The code is our DFT code, but for the crystal, the spin–orbit shifts and the glass's ε∞, which are VASP's.", "check_against_measurements": {"summary": "This method failed its check, against 20 barriers for holes by photoemission on MoS₂ and WS₂ of one or more layers. A change of insulator was 1.31 eV off (root mean square), where 0.5 was allowed and predicting no change gives 1.28. The values were 1.0 eV off, and the worst, one each of TiO₂ and ZnO, 2.5 eV. Three changes of channel on silica were 0.95 eV off, against 0.57. Six conduction edges by internal photoemission were from 0.4 eV too low to 1.4 eV too high. These figures are from before hydrogen was tethered to the anions in the melt. The channel's gap, which the barrier for electrons subtracts, is unchecked, as are the density, the permittivity and the bonds.", "properties": {}}, "caveats": ["The barriers rest on the dipoles of the film's faces, which the potential and the assumed amount of hydrogen set, and the standard errors leave that out. The potential feels no long-range field, and nothing keeps a film unpolarised. So a stack's barriers are for the film's middle, between faces whose own can differ by 2 eV. An insulator that is grown on a sheet may meet it quite differently, and its screening of the sheet's gap isn't included.", "A stack has a gap if r²SCAN gives it over 0.3 eV at its one k-point. The others are averaged in, and the mean is unsound if they are the majority.", "By our own rule, a cell is partly crystallised if its cations' strongest Bragg peak is over half a perfect crystal's. Glassy ones have 0.15 to 0.4 of it, and some lie between.", "The hybrid's gaps of these glasses can miss those of real films by about 2 eV either way. Silica's is 9.9 eV against a measured 8.9 (Afanas'ev and Stesmans, 2000).", "The quick quench leaves defects in some films, such as molecules of water, or silicon with under four anions."], "this_stack": {"electron_barrier_ev": 1.181, "hole_barrier_ev": 3.785, "r2scan_gap_at_one_k_point_ev": 2.235}, "mean_of_all_stacks": {"electron_barrier_ev": 1.179, "hole_barrier_ev": 3.785, "percent_with_a_gap": 100.0}, "partly_crystallised": false, "strongest_bragg_peak_of_the_cations": 0.263, "closest_pair_across_without_hydrogen": {"atoms": "Se–O", "angstrom": 3.11}, "hydrogens_on_no_anion": 0, "oxygens_with_two_or_more_hydrogens": 1, "silicons_with_under_four_anions": 0, "quench_ps": 13.8, "structure_from_learned_potential": {"lattice_angstrom": [[11.424, 0.0, 0.0], [-5.712, 9.894, 0.0], [0.0, 0.0, 24.945]], "sites_fractional": [["W", 0.1548, 0.6708, 0.0562], ["Se", 0.822, 0.3389, 0.9883], ["Se", 0.8222, 0.3397, 0.1216], ["W", 0.3218, 0.0061, 0.0555], ["Se", 0.9896, 0.6721, 0.9896], ["Se", 0.9871, 0.6713, 0.1222], ["W", 0.1548, 0.1721, 0.0549], ["Se", 0.8226, 0.8406, 0.9889], ["Se", 0.8207, 0.8391, 0.1218], ["W", 0.3219, 0.5052, 0.0546], ["Se", 0.9885, 0.1724, 0.988], ["Se", 0.9891, 0.1728, 0.1218], ["W", 0.4889, 0.84, 0.0549], ["Se", 0.1549, 0.5059, 0.9885], ["Se", 0.1564, 0.504, 0.1218], ["W", 0.4885, 0.3387, 0.0545], ["Se", 0.1545, 0.0046, 0.9887], ["Se", 0.1551, 0.0061, 0.1222], ["W", 0.6549, 0.6731, 0.0545], ["Se", 0.3216, 0.3382, 0.9879], ["Se", 0.3221, 0.3389, 0.1211], ["W", 0.8221, 0.0072, 0.055], ["Se", 0.4883, 0.6733, 0.9879], ["Se", 0.4884, 0.6729, 0.1209], ["W", 0.6553, 0.1725, 0.0549], ["Se", 0.3198, 0.8379, 0.9897], ["Se", 0.3222, 0.8392, 0.1218], ["W", 0.8212, 0.5053, 0.055], ["Se", 0.4885, 0.1713, 0.9882], ["Se", 0.4891, 0.1734, 0.1217], ["W", 0.9883, 0.8393, 0.0558], ["Se", 0.6558, 0.5061, 0.9879], ["Se", 0.6539, 0.5068, 0.1206], ["W", 0.9887, 0.3387, 0.055], ["Se", 0.6554, 0.0063, 0.9882], ["Se", 0.6551, 0.0064, 0.1215], ["Zr", 0.1394, 0.415, 0.6893], ["O", 0.9339, 0.6843, 0.7799], ["O", 0.2616, 0.7951, 0.5618], ["Si", 0.3191, 0.924, 0.6013], ["O", 0.3365, 0.2684, 0.5708], ["Zr", 0.7417, 0.6111, 0.5404], ["O", 0.6917, 0.1596, 0.5117], ["O", 0.4505, 0.6659, 0.5727], ["O", 0.9433, 0.3567, 0.6872], ["O", 0.0925, 0.7094, 0.6774], ["Zr", 0.6263, 0.447, 0.6997], ["O", 0.4868, 0.2158, 0.4932], ["O", 0.4356, 0.0776, 0.5895], ["Si", 0.7606, 0.0858, 0.5467], ["Zr", 0.3402, 0.7528, 0.7178], ["O", 0.4795, 0.4966, 0.7258], ["O", 0.0807, 0.899, 0.3416], ["O", 0.1471, 0.7065, 0.3244], ["O", 0.7439, 0.9862, 0.8537], ["Zr", 0.4388, 0.8439, 0.4134], ["O", 0.6207, 0.2744, 0.6468], ["Zr", 0.8502, 0.4932, 0.4093], ["O", 0.5078, 0.1032, 0.2712], ["Zr", 0.5261, 0.2937, 0.5772], ["O", 0.8193, 0.3075, 0.2572], ["Zr", 0.355, 0.3698, 0.4932], ["Zr", 0.3153, 0.0736, 0.4435], ["Si", 0.5535, 0.7838, 0.5307], ["Zr", 0.9695, 0.5611, 0.7367], ["O", 0.3847, 0.8982, 0.6553], ["Si", 0.5573, 0.5048, 0.3747], ["Si", 0.4817, 0.9505, 0.2736], ["O", 0.0916, 0.5905, 0.2351], ["O", 0.8341, 0.3923, 0.7782], ["Zr", 0.8467, 0.3818, 0.6181], ["O", 0.9031, 0.7136, 0.2525], ["Si", 0.2201, 0.6796, 0.2732], ["Si", 0.6058, 0.1876, 0.4669], ["O", 0.1342, 0.6118, 0.4929], ["O", 0.6956, 0.6584, 0.8127], ["O", 0.6392, 0.7278, 0.4968], ["O", 0.7871, 0.152, 0.341], ["O", 0.3428, 0.1552, 0.6806], ["Zr", 0.049, 0.73, 0.5007], ["O", 0.0371, 0.4677, 0.5897], ["Zr", 0.4562, 0.5697, 0.6441], ["O", 0.6962, 0.1508, 0.7201], ["O", 0.7103, 0.616, 0.3977], ["O", 0.0665, 0.0641, 0.5814], ["Zr", 0.7648, 0.7983, 0.4311], ["Si", 0.3826, 0.5158, 0.2934], ["O", 0.8887, 0.8087, 0.4998], ["Si", 0.0463, 0.7856, 0.6351], ["Si", 0.7953, 0.7979, 0.6562], ["Si", 0.9956, 0.9739, 0.3557], ["Si", 0.6976, 0.2499, 0.7707], ["O", 0.1828, 0.9284, 0.6184], ["O", 0.5097, 0.5908, 0.3354], ["O", 0.6458, 0.9291, 0.5597], ["O", 0.0544, 0.2032, 0.6734], ["O", 0.2688, 0.5978, 0.6485], ["O", 0.6896, 0.897, 0.7623], ["O", 0.7952, 0.9384, 0.6614], ["O", 0.1889, 0.3323, 0.411], ["O", 0.4314, 0.7323, 0.7889], ["Si", 0.8234, 0.9798, 0.8017], ["Zr", 0.2246, 0.597, 0.5634], ["O", 0.8049, 0.1748, 0.6037], ["O", 0.3357, 0.8297, 0.2521], ["Zr", 0.5724, 0.6839, 0.7619], ["O", 0.305, 0.6532, 0.3989], ["Zr", 0.8929, 0.5406, 0.252], ["O", 0.6399, 0.1528, 0.8216], ["O", 0.4423, 0.5175, 0.234], ["Si", 0.8868, 0.2368, 0.291], ["Zr", 0.7057, 0.9568, 0.3234], ["Zr", 0.1661, 0.4919, 0.4349], ["O", 0.96, 0.9659, 0.4196], ["O", 0.8787, 0.0796, 0.513], ["O", 0.0755, 0.1294, 0.3374], ["O", 0.4996, 0.915, 0.3364], ["O", 0.4561, 0.8011, 0.489], ["O", 0.2962, 0.1734, 0.3821], ["O", 0.9732, 0.7013, 0.5794], ["O", 0.5613, 0.3858, 0.3413], ["O", 0.6446, 0.8687, 0.4013], ["O", 0.2934, 0.361, 0.3145], ["O", 0.6104, 0.9383, 0.2518], ["O", 0.8779, 0.1043, 0.2578], ["Zr", 0.2081, 0.1793, 0.6342], ["Zr", 0.4805, 0.1003, 0.6893], ["O", 0.9508, 0.8352, 0.6619], ["O", 0.4576, 0.4472, 0.4252], ["O", 0.8415, 0.8873, 0.3319], ["O", 0.4427, 0.8928, 0.8804], ["O", 0.1598, 0.5739, 0.7433], ["O", 0.2508, 0.467, 0.5092], ["O", 0.825, 0.5088, 0.6774], ["Si", 0.1296, 0.8002, 0.3682], ["O", 0.9145, 0.119, 0.7678], ["O", 0.0384, 0.3446, 0.3093], ["O", 0.141, 0.3332, 0.7695], ["O", 0.2814, 0.3882, 0.6464], ["O", 0.4331, 0.9507, 0.7514], ["O", 0.7376, 0.4305, 0.5678], ["Zr", 0.6387, 0.3017, 0.293], ["O", 0.4965, 0.7295, 0.6908], ["O", 0.2174, 0.1715, 0.4802], ["O", 0.8302, 0.4797, 0.3268], ["O", 0.0173, 0.7061, 0.4119], ["Zr", 0.5601, 0.9514, 0.817], ["O", 0.6863, 0.4252, 0.2349], ["O", 0.1595, 0.9319, 0.4885], ["O", 0.855, 0.5724, 0.4845], ["O", 0.4975, 0.0505, 0.4354], ["Si", 0.2166, 0.2531, 0.3627], ["O", 0.9821, 0.4354, 0.4131], ["O", 0.5486, 0.4658, 0.5269], ["O", 0.7232, 0.7191, 0.6009], ["O", 0.5471, 0.4523, 0.6307], ["O", 0.908, 0.9007, 0.8074], ["O", 0.2727, 0.892, 0.3993], ["Zr", 0.0256, 0.0241, 0.5072], ["O", 0.5769, 0.279, 0.7479], ["O", 0.9068, 0.7291, 0.8794], ["O", 0.6956, 0.3089, 0.427], ["Zr", 0.8518, 0.1193, 0.6886], ["O", 0.7088, 0.6822, 0.7011], ["Si", 0.8597, 0.7409, 0.8188], ["O", 0.293, 0.5904, 0.287], ["H", 0.8225, 0.081, 0.2258], ["H", 0.5134, 0.4952, 0.2325], ["H", 0.0947, 0.4124, 0.2835], ["H", 0.8823, 0.7737, 0.2718], ["H", 0.0536, 0.241, 0.7739], ["H", 0.1432, 0.3914, 0.7979], ["H", 0.3686, 0.802, 0.8823], ["H", 0.8828, 0.7748, 0.9059]]}, "structure_after_r2scan": {"lattice_angstrom": [[11.424, 0.0, 0.0], [-5.712, 9.894, 0.0], [0.0, 0.0, 24.945]], "sites_fractional": [["W", 0.1077, 0.6328, 0.0568], ["Se", 0.774, 0.3015, 0.9883], ["Se", 0.7733, 0.2996, 0.1226], ["W", 0.2734, 0.9674, 0.0558], ["Se", 0.9415, 0.6333, 0.9906], ["Se", 0.9394, 0.631, 0.1238], ["W", 0.1075, 0.1338, 0.0558], ["Se", 0.7754, 0.8014, 0.9892], ["Se", 0.7721, 0.8005, 0.123], ["W", 0.2743, 0.4674, 0.0552], ["Se", 0.9408, 0.1342, 0.9886], ["Se", 0.9399, 0.1342, 0.1222], ["W", 0.4409, 0.8018, 0.0547], ["Se", 0.1073, 0.468, 0.9887], ["Se", 0.1081, 0.4653, 0.1228], ["W", 0.4404, 0.3006, 0.0551], ["Se", 0.106, 0.9661, 0.9892], ["Se", 0.1081, 0.968, 0.1235], ["W", 0.6068, 0.6342, 0.0552], ["Se", 0.2733, 0.2999, 0.9884], ["Se", 0.2747, 0.3014, 0.1225], ["W", 0.7734, 0.9677, 0.0555], ["Se", 0.4407, 0.6346, 0.9878], ["Se", 0.4404, 0.6357, 0.1217], ["W", 0.6074, 0.1341, 0.0551], ["Se", 0.2715, 0.7995, 0.9891], ["Se", 0.2753, 0.8014, 0.1225], ["W", 0.7724, 0.466, 0.0561], ["Se", 0.44, 0.1333, 0.9883], ["Se", 0.4412, 0.1346, 0.1224], ["W", 0.9407, 0.8006, 0.057], ["Se", 0.6077, 0.4674, 0.9882], ["Se", 0.6051, 0.4676, 0.122], ["W", 0.9404, 0.3011, 0.0554], ["Se", 0.6084, 0.9684, 0.988], ["Se", 0.6063, 0.9677, 0.1221], ["Zr", 0.1408, 0.4339, 0.6755], ["O", 0.9248, 0.6767, 0.7766], ["O", 0.2508, 0.7935, 0.5604], ["Si", 0.3182, 0.9342, 0.5952], ["O", 0.3484, 0.283, 0.5695], ["Zr", 0.7536, 0.619, 0.5415], ["O", 0.717, 0.1821, 0.5142], ["O", 0.463, 0.6803, 0.5724], ["O", 0.9388, 0.3582, 0.6897], ["O", 0.0928, 0.7135, 0.6785], ["Zr", 0.6369, 0.4795, 0.7151], ["O", 0.5192, 0.2517, 0.4924], ["O", 0.4138, 0.0729, 0.5653], ["Si", 0.78, 0.098, 0.5464], ["Zr", 0.3386, 0.7605, 0.7118], ["O", 0.4697, 0.5043, 0.7247], ["O", 0.1033, 0.9143, 0.3455], ["O", 0.178, 0.7285, 0.3273], ["O", 0.7468, 0.0038, 0.8522], ["Zr", 0.4604, 0.8624, 0.414], ["O", 0.6331, 0.2342, 0.6342], ["Zr", 0.8702, 0.5084, 0.4076], ["O", 0.5332, 0.1226, 0.2711], ["Zr", 0.5295, 0.293, 0.5804], ["O", 0.8433, 0.3266, 0.258], ["Zr", 0.3746, 0.3851, 0.4925], ["Zr", 0.3369, 0.0866, 0.4509], ["Si", 0.5668, 0.797, 0.5304], ["Zr", 0.9686, 0.554, 0.7363], ["O", 0.3973, 0.9213, 0.6483], ["Si", 0.583, 0.5236, 0.3755], ["Si", 0.5048, 0.9692, 0.2741], ["O", 0.1151, 0.6072, 0.2383], ["O", 0.8398, 0.3949, 0.7838], ["Zr", 0.8418, 0.3756, 0.619], ["O", 0.9337, 0.738, 0.2551], ["Si", 0.2459, 0.6979, 0.2751], ["Si", 0.6303, 0.209, 0.4687], ["O", 0.1331, 0.6046, 0.4949], ["O", 0.6767, 0.6215, 0.7997], ["O", 0.6525, 0.7411, 0.4967], ["O", 0.8153, 0.1696, 0.3415], ["O", 0.3724, 0.1723, 0.6662], ["Zr", 0.0613, 0.7367, 0.5026], ["O", 0.0569, 0.463, 0.5988], ["Zr", 0.48, 0.5803, 0.6408], ["O", 0.7051, 0.1534, 0.7265], ["O", 0.7361, 0.6361, 0.3979], ["O", 0.0803, 0.0782, 0.5818], ["Zr", 0.7824, 0.8148, 0.4325], ["Si", 0.4054, 0.5301, 0.295], ["O", 0.9019, 0.8189, 0.502], ["Si", 0.047, 0.7887, 0.6357], ["Si", 0.7958, 0.8069, 0.656], ["Si", 0.0179, 0.9896, 0.3577], ["Si", 0.7023, 0.2561, 0.7742], ["O", 0.1821, 0.9312, 0.6189], ["O", 0.5331, 0.608, 0.3368], ["O", 0.6617, 0.9426, 0.5588], ["O", 0.0675, 0.2203, 0.6701], ["O", 0.2821, 0.6243, 0.6448], ["O", 0.6797, 0.8949, 0.7659], ["O", 0.7994, 0.9483, 0.6623], ["O", 0.217, 0.3488, 0.4136], ["O", 0.4167, 0.7341, 0.7857], ["Si", 0.8196, 0.9772, 0.8024], ["Zr", 0.2377, 0.6033, 0.5626], ["O", 0.8311, 0.1825, 0.6036], ["O", 0.3595, 0.8472, 0.2528], ["Zr", 0.5562, 0.6888, 0.7615], ["O", 0.3247, 0.6702, 0.4016], ["Zr", 0.9165, 0.5627, 0.2498], ["O", 0.6266, 0.1593, 0.824], ["O", 0.4628, 0.5287, 0.2357], ["Si", 0.9119, 0.2555, 0.2909], ["Zr", 0.729, 0.9748, 0.3232], ["Zr", 0.1829, 0.5045, 0.4338], ["O", 0.9781, 0.9795, 0.4214], ["O", 0.8934, 0.0883, 0.5106], ["O", 0.1026, 0.1459, 0.3409], ["O", 0.523, 0.9381, 0.3377], ["O", 0.4668, 0.8146, 0.4902], ["O", 0.3233, 0.1885, 0.3875], ["O", 0.9724, 0.7008, 0.5809], ["O", 0.5876, 0.4046, 0.3426], ["O", 0.6646, 0.8863, 0.4022], ["O", 0.3201, 0.376, 0.3176], ["O", 0.6318, 0.9532, 0.2533], ["O", 0.9013, 0.1207, 0.2598], ["Zr", 0.2223, 0.1982, 0.6317], ["Zr", 0.4988, 0.1096, 0.6911], ["O", 0.9481, 0.8358, 0.6616], ["O", 0.4872, 0.4685, 0.4273], ["O", 0.8654, 0.9053, 0.3326], ["O", 0.4375, 0.8879, 0.8782], ["O", 0.1619, 0.5759, 0.7369], ["O", 0.269, 0.4801, 0.5083], ["O", 0.8166, 0.498, 0.6804], ["Si", 0.1537, 0.8166, 0.3714], ["O", 0.922, 0.1072, 0.7659], ["O", 0.0659, 0.3631, 0.3069], ["O", 0.1591, 0.3512, 0.7581], ["O", 0.2942, 0.4115, 0.6375], ["O", 0.438, 0.9572, 0.7481], ["O", 0.7431, 0.4369, 0.5698], ["Zr", 0.6637, 0.3219, 0.2918], ["O", 0.4999, 0.7362, 0.6893], ["O", 0.2346, 0.1822, 0.4828], ["O", 0.8537, 0.5011, 0.3256], ["O", 0.0404, 0.7182, 0.4144], ["Zr", 0.5597, 0.9607, 0.8175], ["O", 0.7099, 0.4469, 0.2346], ["O", 0.169, 0.9386, 0.4898], ["O", 0.8656, 0.5805, 0.4849], ["O", 0.5186, 0.067, 0.4412], ["Si", 0.2448, 0.2677, 0.3658], ["O", 0.0032, 0.4511, 0.4077], ["O", 0.5556, 0.484, 0.5358], ["O", 0.7172, 0.7213, 0.6023], ["O", 0.5636, 0.449, 0.6416], ["O", 0.88, 0.8764, 0.8112], ["O", 0.295, 0.9087, 0.4038], ["Zr", 0.0425, 0.0341, 0.5074], ["O", 0.5896, 0.29, 0.7448], ["O", 0.8671, 0.6896, 0.877], ["O", 0.7216, 0.3213, 0.4256], ["Zr", 0.8674, 0.1322, 0.6902], ["O", 0.7039, 0.6937, 0.7007], ["Si", 0.8373, 0.7166, 0.8161], ["O", 0.3189, 0.6083, 0.2892], ["H", 0.8828, 0.1081, 0.2217], ["H", 0.5323, 0.5042, 0.233], ["H", 0.1116, 0.4384, 0.2825], ["H", 0.9018, 0.7913, 0.2733], ["H", 0.086, 0.2591, 0.7667], ["H", 0.1677, 0.411, 0.7871], ["H", 0.3627, 0.7973, 0.8815], ["H", 0.8482, 0.7382, 0.9041]]}, "definitions": "The barrier for holes is the channel's valence edge less the insulator's, and that for electrons is the insulator's conduction edge less the channel's. By our own rule, the glass's valence edge passes over one filled level for every 20 anions, which in oxides usually puts it 0.2 to 0.7 eV under the highest, and with nitrogen can put it further. Its conduction edge passes over up to as many empty levels that are spread over fewer than ten atoms.", "run_times": ["r²SCAN and HSE06 on the channel in our DFT code, 2 runs (3 to 12 atoms): 24 to 45 s each on 16 vCPUs (AMD EPYC, Intel Xeon).", "melt, quench and vibrations of the glass with PET-MAD, 6 runs (105 atoms): 1,181 to 1,304 s each on 4 vCPUs (Intel Xeon).", "r²SCAN relaxation of the glass in our DFT code, 6 runs (105 atoms): 92 to 478 s each on 16 vCPUs (AMD EPYC, Intel Xeon).", "levels of the glass in our DFT code, once with HSE06 and twice with dielectric-dependent PBE0, 6 runs (105 atoms): 206 to 408 s each on 16 vCPUs (AMD EPYC, Intel Xeon).", "melt and quench of the film with PET-MAD, 16 runs (138 atoms): 1,453 to 2,209 s each on 4 vCPUs (AMD EPYC, Intel Xeon).", "relaxation of the sheet on the film with PET-MAD and D3, 16 runs (174 atoms): 451 to 683 s each on 4 vCPUs (AMD EPYC).", "r²SCAN+rVV10 relaxation of the stack in our DFT code, 16 runs (174 atoms): 61 to 238 s each on 16 vCPUs (AMD EPYC, Intel Xeon)."]}